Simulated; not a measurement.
{"formula": "BiPtF7", "space_group": "P2_1/c", "property": "band gap under pressure", "method": {"name": "r²SCAN, from cells of slightly less and more volume with the shape and atoms relaxed, at 0 K", "program": "dft", "known_error": "In our tests of r²SCAN on nine mostly stiff crystals without moments, the gap's dE/d ln V was on average 1.0 eV from the measured one and its dE/dP 7 meV per GPa, though a soft crystal's error per GPa can be many times that."}, "notes": ["The slopes leave out spin–orbit coupling, which can change them.", "The remaining notes are on the crystal's structure and ground state.", "Without spin–orbit coupling, the gap in r²SCAN of a compound of Pb, Bi or Po can be far wider than the real one, as it is in PbTe and Bi₂Te₃.", "With spin–orbit coupling a gap in r²SCAN is usually too narrow, so it needn't be nearer the real one than the gap without."], "caution": "The crystal's structure or ground state is in some doubt; see the notes after the results.", "values": {"gap_slope_with_pressure_meV_per_GPa": 23.8, "gap_slope_with_log_volume_eV": -1.08, "least_direct_gap_slope_with_log_volume_eV": -2.56, "hydrostatic_bulk_modulus_GPa": 45.5}, "structure": {"cell": {"a": 9.082, "b": 5.483, "c": 12.167, "beta": 118.34}, "sites": [["Bi", "4e", 0.1864, 0.2359, 0.262], ["Pt", "4e", 0.269, 0.7417, 0.0395], ["F", "4e", 0.0247, 0.7482, 0.9482], ["F", "4e", 0.0312, 0.6039, 0.7293], ["F", "4e", 0.2542, 0.5689, 0.1733], ["F", "4e", 0.2755, 0.0415, 0.1258], ["F", "4e", 0.2686, 0.0664, 0.4591], ["F", "4e", 0.2902, 0.5791, 0.4099], ["F", "4e", 0.4899, 0.2241, 0.3661]], "relaxed_in": "r²SCAN", "starting_structure": "a guess, made by putting other elements into another crystal's structure, and relaxing or resizing it with learned potentials"}, "ground_state": {"method": "r²SCAN", "program": "dft", "energy_above_hull_meV_per_atom": 0, "band_gap_eV": 2.64, "band_gap_with_spin_orbit_eV": 2.24, "magnetic_order": "none"}, "notes_on_the_results": {"notes": ["With 2% less and more volume (steps of 0.02 in ln V), and the shape and atoms relaxed, the pressure changes by +0.93 and −0.89 GPa, which is a bulk modulus of 45.5 GPa. Each 1% of volume changes a by 0.26%, b by 0.68% and c by 0.06%, and the angles too.", "The r²SCAN gap changes by +20 meV when squeezed and by −23 meV when stretched, so dE/d ln V is −1.08 eV and dE/dP is 23.8 meV per GPa.", "The least direct gap changes by +52 meV when squeezed and by −51 meV when stretched, so its dE/d ln V is −2.56 eV and its dE/dP is 56.3 meV per GPa.", "The remaining notes are on the crystal's structure and ground state.", "The ground state's band edges weren't searched for again with spin–orbit coupling, so its gap with that may be too wide."]}, "run_times": {"this_property": ["r²SCAN relaxation in a fixed cell, 9 runs (36 atoms, 72 k-points): from 35 s (3 steps) to 2.2 min (6 steps) on 16 vCPUs (Intel Xeon), summing to 12 min.", "r²SCAN single point with band energies, 3 runs (36 atoms, 24 k-points, bands at 36 k-points): 10 to 39 s each on 16 vCPUs, summing to 66 s.", "Together these used 3.6 vCPU-hours."]}}